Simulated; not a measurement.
{"material": "amorphous As₁₅Si₉Te₅₆S₂₀", "family": "selector and phase-change alloys", "design": {"base": "Te", "second": "Si", "second_percent": 9, "third": "As", "third_percent": 15, "fourth": "S", "fourth_percent": 20}, "nominal_atomic_percent": {"As": 15.0, "S": 20.0, "Si": 9.0, "Te": 56.0}, "method": "One cell of this glass, which learned potentials quenched from the melt and DFT then relaxed. One cell's values scatter about the glass's. The melts were cooled under a load, which was chosen to bring six trial glasses near their measured densities. So fast a quench leaves more disorder than a real glass has, and the composition may really crystallise or unmix. VASP then calculated the cells in r²SCAN+rVV10 at one k-point, without spin. A cell counts as relaxed if no force is over 0.15 eV/Å. A learned potential proposes how the ions follow a strain or a field, and directions in which it slides are pinned. That can leave one cell's modulus a fifth too high. The moduli are Voigt's averages, an upper bound. Neighbours are counted within 0.4 Å of the sum of their covalent radii but not across four-membered rings, and their means are over the atoms. The mean bond length averages each kind of bond's median. The formation energy is from the elements' crystals and molecules, whose runs had their own cutoff and k-meshes, with no correction. The electrons' responses are plain r²SCAN's. The spectrum is of independent electrons on a finer mesh, with the empty bands raised by HSE06's shift. Tauc's line is fitted where α is 100,000 to 400,000 per cm. The index is at 1550 nm, from that spectrum alone. The index leaves out the defects' absorption, below the Tauc gap or under 0.25 eV in r²SCAN. A nearly gapless cell's index can be a fifth from the others'.", "check_against_measurements": {"summary": "Against measurements on chalcogenide films and glasses, this method's mean error, and its root-mean-square error in a change, were: density 3% low and 4% (32 cases, and 1 with no value); Young's modulus 14% low and 20% (32 cases); index 7% high and 11% (18 cases); dielectric constant κ 4% high and 24% (8 cases, and 2 with no value); Tauc gap 22% low and 29% (27 cases). Over amorphous materials of all sorts, they were 1% high and 2% for 50 bond lengths, and 1% high and 13% for 53 coordination numbers. Between like materials the Tauc gap did no better than predicting no change. There were too few cases to judge dielectric constant κ. No formation energy or thermal conductivity was compared.", "properties": {"density": {"bar": "met", "least_change_taken_as_resolved": "10%"}, "Young's modulus": {"bar": "missed, with an error in a change of 20%, against a bar of 13% and 44% for predicting no change", "least_change_taken_as_resolved": "22%"}, "refractive index": {"bar": "missed, with an error in a change of 11%, against a bar of 3.5% and 22% for predicting no change", "least_change_taken_as_resolved": "13%"}, "mean bond length": {"bar": "missed, with an error in a change of 2.7% among films, against a bar of 2% and 22% for predicting no change", "least_change_taken_as_resolved": "4%"}, "mean coordination number": {"bar": "missed, with an error in a change of 13% (15% among films), against a bar of 10% and 69% for predicting no change", "least_change_taken_as_resolved": "17%"}}, "failed": {"Tauc gap, between like materials": "an error in a change of 29%, against a bar of 9% and 24% for predicting no change"}}, "atoms_in_the_cell": {"As": 16, "S": 20, "Si": 9, "Te": 57}, "density_g_per_cm3": 4.609, "youngs_modulus_gpa": 18.382, "mean_coordination": 2.392, "mean_bond_length_angstrom": 2.538, "formation_energy_ev_per_atom": -0.074, "bulk_modulus_gpa": 14.594, "shear_modulus_gpa": 7.124, "failures": [], "structure_from_the_learned_potential": {"cubic_cell_side_angstrom": 14.832, "positions_angstrom": {"As": [[2.718, 14.526, 13.684], [3.992, 8.342, 5.292], [13.23, 5.251, 12.378], [13.586, 6.052, 1.024], [0.688, 2.239, 11.629], [12.193, 9.392, 11.277], [14.471, 6.127, 4.326], [0.592, 11.442, 6.81], [1.315, 5.206, 10.369], [9.705, 4.657, 1.374], [0.488, 4.25, 1.014], [3.081, 8.381, 13.369], [11.755, 2.748, 3.55], [12.564, 0.617, 4.527], [2.462, 12.166, 2.629], [11.82, 10.511, 13.447]], "S": [[9.32, 7.978, 4.205], [7.433, 4.451, 1.716], [9.713, 6.928, 0.876], [7.466, 6.89, 12.94], [9.692, 11.031, 5.198], [9.699, 9.692, 13.81], [12.613, 5.932, 3.042], [11.218, 10.319, 2.075], [8.664, 9.437, 10.516], [0.656, 5.157, 12.598], [6.256, 3.636, 13.171], [5.525, 9.956, 4.634], [8.321, 6.417, 9.44], [2.947, 12.506, 4.855], [7.977, 10.473, 2.028], [10.551, 8.318, 7.537], [7.179, 1.108, 0.099], [10.56, 6.858, 12.106], [9.766, 4.141, 14.013], [7.459, 9.11, 7.151]], "Si": [[6.401, 3.086, 0.399], [9.574, 9.939, 3.371], [8.678, 7.429, 11.286], [6.998, 1.632, 12.832], [4.903, 11.836, 5.417], [9.359, 6.219, 13.75], [8.73, 8.356, 8.668], [9.265, 9.116, 6.017], [9.62, 10.891, 0.714]], "Te": [[0.755, 11.303, 13.904], [1.605, 11.115, 11.224], [13.813, 5.086, 6.678], [0.435, 8.097, 1.271], [4.408, 1.168, 5.531], [4.532, 8.227, 11.173], [4.575, 9.465, 0.423], [12.781, 5.057, 9.806], [4.723, 12.093, 7.92], [1.796, 14.776, 8.592], [6.997, 14.157, 7.686], [1.543, 6.274, 7.26], [2.529, 10.176, 8.132], [4.336, 1.785, 9.497], [3.894, 5.375, 11.089], [4.535, 7.314, 7.733], [5.658, 12.99, 1.987], [0.146, 13.972, 14.374], [5.391, 6.473, 4.121], [6.465, 3.666, 9.659], [13.085, 8.781, 4.992], [6.096, 5.248, 6.594], [14.115, 7.999, 12.361], [13.052, 2.251, 12.653], [11.138, 12.86, 12.462], [13.57, 2.306, 0.595], [9.304, 1.397, 11.855], [3.375, 14.569, 1.801], [0.572, 7.65, 9.713], [11.553, 14.129, 2.419], [8.382, 2.197, 6.027], [9.762, 1.407, 2.509], [2.822, 6.867, 2.012], [0.811, 3.772, 3.557], [0.277, 0.649, 3.844], [0.524, 2.343, 7.665], [10.869, 14.069, 6.853], [5.404, 0.076, 11.655], [4.542, 11.194, 11.35], [14.741, 12.715, 3.246], [0.884, 14.468, 11.322], [9.151, 12.778, 8.666], [6.706, 13.473, 4.794], [4.25, 3.11, 1.645], [6.106, 2.647, 3.993], [0.709, 9.869, 4.657], [8.805, 2.27, 9.167], [9.5, 13.269, 14.732], [12.72, 2.116, 9.316], [5.364, 11.812, 13.928], [13.414, 11.513, 10.353], [13.261, 10.199, 7.643], [10.375, 3.987, 5.46], [2.406, 2.285, 13.62], [3.671, 5.959, 14.23], [3.184, 3.296, 6.932], [13.196, 14.243, 8.19]]}}, "structure_relaxed_by_dft": {"cubic_cell_side_angstrom": 14.999, "positions_angstrom": {"As": [[2.624, 14.749, 13.961], [3.986, 8.415, 5.336], [13.594, 5.82, 12.337], [13.235, 5.923, 0.958], [0.735, 2.386, 11.966], [12.325, 9.69, 11.274], [14.288, 6.663, 4.317], [0.742, 11.769, 7.075], [1.396, 5.237, 10.239], [9.813, 4.775, 1.259], [0.149, 4.252, 0.779], [3.314, 8.485, 13.752], [11.871, 2.939, 3.532], [12.893, 0.996, 4.74], [2.961, 12.242, 2.337], [11.959, 10.706, 13.515]], "S": [[9.444, 8.122, 4.287], [7.602, 4.46, 1.82], [9.647, 7.023, 0.716], [7.545, 6.786, 12.835], [9.941, 11.178, 5.225], [9.863, 9.845, 13.978], [12.459, 6.173, 3.07], [11.431, 10.33, 2.109], [8.701, 9.467, 10.561], [0.84, 5.459, 12.446], [6.219, 3.58, 13.57], [5.619, 9.918, 4.58], [8.504, 6.463, 9.383], [3.117, 12.562, 4.615], [8.202, 10.626, 2.07], [10.721, 8.553, 7.616], [7.13, 1.085, 0.419], [10.685, 7.017, 12.18], [9.88, 4.234, 14.067], [7.598, 9.242, 7.181]], "Si": [[6.43, 3.106, 0.649], [9.78, 10.047, 3.417], [8.796, 7.441, 11.264], [6.86, 1.544, 13.341], [5.025, 11.823, 5.292], [9.432, 6.286, 13.751], [8.863, 8.454, 8.684], [9.43, 9.293, 6.078], [9.865, 10.976, 0.768]], "Te": [[1.194, 11.311, 14.155], [1.796, 11.324, 11.477], [13.836, 5.149, 6.391], [14.884, 7.935, 0.848], [4.816, 0.877, 5.723], [4.352, 8.01, 11.33], [5.348, 9.427, 0.036], [13.077, 5.418, 9.736], [4.783, 12.111, 7.791], [2.073, 14.284, 9.318], [7.523, 14.088, 7.495], [1.46, 6.133, 6.965], [2.692, 10.261, 8.112], [4.356, 1.657, 9.815], [3.944, 5.27, 10.99], [4.542, 7.296, 7.669], [5.715, 13.104, 1.867], [0.132, 13.842, 14.924], [5.004, 6.356, 4.004], [6.532, 3.423, 9.808], [13.266, 9.052, 5.055], [5.799, 5.028, 6.338], [14.449, 8.414, 12.129], [13.325, 2.665, 13.036], [11.121, 13.029, 12.604], [13.885, 1.942, 0.74], [9.147, 1.173, 12.416], [3.52, 14.816, 1.721], [0.683, 7.608, 9.263], [11.959, 14.418, 2.783], [8.919, 1.98, 6.239], [10.063, 1.438, 2.357], [2.185, 6.993, 2.163], [0.955, 4.044, 3.26], [0.289, 1.35, 3.617], [1.218, 0.926, 7.273], [11.825, 14.696, 7.734], [5.256, 0.02, 12.103], [4.645, 11.196, 11.363], [0.082, 12.425, 2.569], [0.588, 14.75, 11.677], [9.82, 12.944, 8.574], [6.926, 13.439, 4.732], [4.375, 3.207, 2.01], [6.662, 2.49, 4.47], [0.62, 10.439, 4.737], [8.414, 1.364, 9.738], [9.889, 13.41, 0.116], [10.991, 3.591, 9.83], [5.383, 12.007, 13.915], [13.441, 11.933, 10.434], [13.556, 10.585, 7.91], [10.336, 4.147, 5.29], [2.383, 2.37, 14.044], [3.804, 6.193, 0.033], [3.278, 2.884, 7.038], [12.342, 1.148, 10.046]]}}, "run_times": ["melt and quench on a learned NEP in LAMMPS, and an anneal on PET-MAD-S 1.6, 6 runs (98 to 102 atoms): 659 to 704 s each on 4 vCPUs (Intel Xeon).", "r²SCAN+rVV10 relaxation in VASP, 6 runs (98 to 102 atoms): 894 to 3,464 s each on 16 vCPUs (AMD EPYC, Intel Xeon).", "r²SCAN response to a field in VASP, 2 runs (98 to 102 atoms): 5,247 to 5,394 s each on 16 vCPUs (AMD EPYC).", "r²SCAN+rVV10 force constants in VASP (98 atoms): 675 s on 16 vCPUs (AMD EPYC).", "r²SCAN+rVV10 elastic constants in VASP, 6 runs (98 to 102 atoms): 613 to 2,378 s each on 16 vCPUs (AMD EPYC).", "HSE06 levels in VASP, 4 runs (98 to 102 atoms): 206 to 317 s each on 16 vCPUs (AMD EPYC).", "r²SCAN optical spectrum in VASP, 4 runs (98 to 102 atoms): 473 to 929 s each on 16 vCPUs (AMD EPYC, Intel Xeon).", "r²SCAN response to a field in VASP, with no result, 2 runs: 59 to 9,045 s each on 16 vCPUs (AMD EPYC)."]}